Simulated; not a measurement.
{"formula": "Y2PdZn", "space_group": "P4/mmm", "property": "orbital make-up of the electronic states", "method": {"name": "r²SCAN, with Löwdin's projections of the states", "program": "our DFT code", "known_error": "In our tests on 61 crystals, our DFT code and VASP agreed within 0.05 eV on a centre and 1 point on a share nine times in ten, but another choice of orbitals often changes a share by 10 to 60% of itself, and typically moves a centre by 0.1 eV, or by 0.3 for an early metal's d and 0.7 for a metal's p."}, "notes": ["Our DFT code projects the states on free atoms' orbitals, made orthogonal by Löwdin's method, and our own script averages over energy, so counts and shares are approximate.", "A shell's centre is the mean energy of the middle 80% of its filled states, over all its element's atoms, and its marks are the means around their 10% and 90% points. Its count includes its share of the bonds, so a formally empty shell has one too.", "In our tests against measurement (in arXiv:1505.05245 and arXiv:2007.11150), r²SCAN put the d states of Zn and Cd 1.6 to 3.2 eV too high.", "Energies are from the Fermi level, and states are counted down to −12 eV, or −17 for Y 4d and Zn 3d. A shell may have gaps between its marks, so its centre is a mean and needn't be a level. Weight in a distant band can pull a mark far out, and the centre too.", "Densities of states are of both spins, and are converged to about 5%, except beside narrow peaks and in dips. Those at the Fermi level are averaged over about 0.1 eV, so beside a steep edge they take in its tail.", "The rest of the states lies in shells that aren't named, such as most elements' outer s, or in no orbital, as between the atoms. Most metals' empty p shells aren't projected on, so their neighbours' counts and shares take in part of that weight.", "The d shell of Y is wide enough to take in part of the neighbours' states, so its weight in the filled states and at the Fermi level can be too high."], "caution": "The crystal's structure or ground state is in some doubt; see the notes after the results.", "values": {"filled_shells": {"Y 4d": {"electrons_per_atom": 2.2, "centre_eV": -2.01, "lower_mark_eV": -4.4, "upper_mark_eV": -0.3}, "Pd 4d": {"electrons_per_atom": 9.3, "centre_eV": -3.3, "lower_mark_eV": -3.9, "upper_mark_eV": -2.5}, "Zn 3d": {"electrons_per_atom": 9.9, "centre_eV": -7.31, "lower_mark_eV": -7.4, "upper_mark_eV": -7.2}}, "states_at_the_fermi_level_per_eV_per_atom": 0.61, "mean_states_per_eV_per_atom_in_ranges_from_the_fermi_level": {"−1.5 to 0 eV": 0.56, "−0.3 to 0 eV": 0.55, "0 to 0.3 eV": 0.62, "0 to 1.5 eV": 0.74}, "shares_at_the_fermi_level_percent": {"Y 4d": 61, "Pd 4d": 7, "the rest": 32}, "states_at_the_fermi_level_per_eV_per_atom_of_its_element": {"Y 4d": 0.75, "Pd 4d": 0.17, "Zn 3d": 0.012}}, "structure": {"cell": {"a": 4.969, "c": 3.554}, "sites": [["Y", "2e", 0, 0.5, 0.5], ["Pd", "1a", 0, 0, 0], ["Zn", "1c", 0.5, 0.5, 0]], "relaxed_in": "r²SCAN", "starting_structure": "a calculated one from the Alexandria database"}, "ground_state": {"method": "r²SCAN", "program": "our DFT code", "energy_above_hull_meV_per_atom": 19, "magnetic_order": "none"}, "notes_on_the_results": {"notes": ["Within 1.5 eV of the Fermi level the density of states, per eV and atom and averaged over about 0.1 eV, is highest (1.50) at +0.95 eV. It stays above half of that from +0.63 to +1.13 eV. Within 1.5 eV of the Fermi level it is lowest (0.35) at +1.25 eV.", "The remaining notes are on the crystal's structure and ground state.", "Another structure of this formula, one from Alexandria in space group P4/mmm too but with its atoms arranged differently, lies 8 meV per atom below the crystal."]}, "run_times": {"this_property": ["Our DFT code, r²SCAN single point with density of states (4 atoms, 490 k-points, 3,211-point k-mesh for the density of states): 18 s on 4 vCPUs (AMD EPYC)."]}}